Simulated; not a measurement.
{"formula": "Ba2Ca4Bi3F2", "space_group": "I4/mmm", "property": "a calculation that gave no result", "of": {"calculation": "magnetocrystalline anisotropy", "settings": {"functional": "r2SCAN", "self-consistent": false}}, "method": {"name": "magnetocrystalline anisotropy, for the crystal as relaxed in r²SCAN+rVV10", "program": "dft"}, "notes": ["The remaining notes are on the crystal's structure and ground state.", "r²SCAN+rVV10 can give a metal moments that are too large, or that the real one lacks, and can choose the wrong order."], "caution": "The crystal's structure or ground state is in some doubt; see the notes after the results.", "structure": {"cell": {"a": 4.904, "c": 26.934}, "sites": [["Ba", "4e", 0, 0, 0.299], ["Ca", "8g", 0, 0.5, 0.0796], ["Bi", "2a", 0, 0, 0], ["Bi", "4e", 0, 0, 0.1619], ["F", "4e", 0, 0, 0.4158]], "relaxed_in": "r²SCAN+rVV10", "starting_structure": "a calculated one from the Alexandria database"}, "ground_state": {"method": "r²SCAN+rVV10", "program": "dft", "energy_above_hull_meV_per_atom": 54, "magnetic_order": "ferromagnetic", "kind_of_order_is_decided_in_this_method": false}, "notes_on_the_results": {"notes": ["The anisotropy is not settled, since the spins' response to spin–orbit coupling could not be solved.", "The remaining notes are on the crystal's structure and ground state.", "The magnetic order is undecided, since a rougher run with opposed spins, which are slight within the atomic spheres, ended near or below parallel spins and wasn't followed up."]}, "run_times": {"this_calculation": ["r²SCAN single point with force-theorem magnetic anisotropy, stopped by an error (11 atoms, 144 k-points, spin-polarised): 44 s on 16 vCPUs (AMD EPYC)."]}}